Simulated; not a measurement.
{"formula": "BiSiTe3", "space_group": "P-31m", "property": "effective masses", "method": {"name": "r²SCAN+rVV10 without spin–orbit coupling or phonons, as the bare bands' conductivity masses, averaged over each edge's carriers at 300 K", "program": "The DFT code and BoltzTraP2 26.3.1", "known_error": "In our tests on two lead chalcogenides, of whose gaps spin–orbit coupling takes much, masses without it were about four times the measured ones or more."}, "notes": ["A carrier's mass is the harmonic mean over directions.", "The distance to the next band is the least at one k-point, among the states within 0.1 eV of the edge.", "Coordinates of k are in the reciprocal axes of the conventional cell.", "The remaining notes are on the crystal's structure and ground state.", "The ground state's two gaps alone don't show whether spin–orbit coupling has inverted the bands.", "Without spin–orbit coupling, the gap in r²SCAN+rVV10 of a compound of Pb, Bi or Po can be far wider than the real one, as it is in PbTe and Bi₂Te₃.", "With spin–orbit coupling a gap in r²SCAN+rVV10 is usually too narrow, unless the bands are inverted, so it needn't be nearer the real one than the gap without."], "caution": "Some of these results are doubtful; see the notes after them.", "values": {"electron_mass_mₑ": 0.28, "electron_masses_by_direction_mₑ": {"in the ab plane": 0.32, "along c": 0.21}, "electron_density_of_states_mass_mₑ": 0.43, "effective_density_of_conduction_states_at_300_K_per_cm3": 7e+18, "conduction_bottom_at": "near k = (0.33, 0.33, 0.08)", "distance_to_the_next_conduction_band_eV": 0.56, "hole_mass_mₑ": 0.63, "hole_masses_by_direction_mₑ": {"in the ab plane": 0.91, "along c": 0.39}, "hole_density_of_states_mass_mₑ": 0.97, "effective_density_of_valence_states_at_300_K_per_cm3": 2.4e+19, "valence_top_at": "A", "distance_to_the_next_valence_band_eV": 0.53}, "structure": {"cell": {"a": 7.294, "c": 7.307}, "sites": [["Bi", "2c", "1/3", "2/3", 0], ["Si", "2e", 0, 0, 0.1583], ["Te", "6k", 0.3265, 0, 0.2724]], "relaxed_in": "r²SCAN+rVV10", "starting_structure": "a calculated one, made by putting other elements into a structure from the Materials Project or the Crystallography Open Database and relaxing it with the learned potential PET-OMat"}, "ground_state": {"method": "r²SCAN+rVV10", "program": "dft", "energy_above_hull_meV_per_atom": 0, "magnetic_order": "none"}, "notes_on_the_results": {"notes": ["Spin–orbit coupling, which is left out, takes much of HSE06's gap, so the real masses may be far from these, and even several times lighter.", "Spin–orbit coupling may invert these bands, which would make these masses false."]}, "run_times": {"this_property": ["r²SCAN+rVV10 single point with band energies, 2 runs (10 atoms, 4×4×4 k-mesh): 10 s (bands at 1 k-point) and 20 s (bands at 33 k-points) on 4 vCPUs (Intel Xeon).", "r²SCAN+rVV10 single point with band energies, 5 runs (10 atoms, 4×4×4 k-mesh): from 16 s (bands at 143 k-points) to 38 s (bands at 320 k-points) on 16 vCPUs, summing to 2.1 min.", "BoltzTraP2, band interpolation and Boltzmann transport (10 atoms, 2 bands, 654 irreducible k-points): 13 s on 4 vCPUs (Intel Xeon).", "Together these used 36 vCPU-minutes."]}}